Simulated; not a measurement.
{"formula": "Lu3B5O12", "space_group": "Pmna", "property": "point defect", "of": {"defect": "interstitial H"}, "method": {"name": "HSE06 supercell at one k-point, with the atoms held where r²SCAN left them after a search in PBEsol, and corrected for its size", "program": "VASP 6.6.1, with our DFT code for the band gap and the permittivities, and pydefect 0.10.1 for the correction", "known_error": "Hydrogen's levels were 0.09 eV from measured ones on average in eight semiconductors, though in wide gaps it came out deep where a shallow state is also seen."}, "notes": ["Charges from +1 to −1 were calculated, in a supercell of 160 atoms whose images lie 9.1 Å apart. There, at one mean-value k-point, away from Γ, VASP relaxed eleven defect structures with PBEsol, and then, with r²SCAN, the best at each charge that the defect held. A relaxation stops, often at its first step in the second functional, once it is predicted to gain under 4 meV more in the first or 8 meV in the second, and that gain is counted. One that runs out of steps may have up to 50 meV left. The size correction (after Kumagai and Oba) uses a static permittivity of 9.6 to 10.1 by axis.", "Only its likeliest places were calculated, so a lower one may have been missed. Only the nearest neighbours are listed, so longer bonds may be left out.", "The remaining notes are on the crystal's structure and ground state.", "The measured crystal that matches it was made under high pressure, and may be only metastable at normal pressure.", "The gap in r²SCAN is typically 20 to 30% too narrow, by our tests."], "caution": "Some of these results are doubtful; see the notes after them.", "values": {"host_band_gap_eV": 7.17, "stable_charges": [1, -1], "transition_levels": [{"charges": "+1/-1", "above_valence_band_eV": 5.08, "below_conduction_band_eV": 2.09}]}, "structure": {"cell": {"a": 12.728, "b": 4.573, "c": 12.424}, "sites": [["Lu", "4e", 0.1322, 0, 0], ["Lu", "8i", 0.1354, 0.0028, 0.3064], ["B", "4f", 0.3384, 0.5, 0], ["B", "4h", 0, 0.4575, 0.3736], ["B", "4h", 0, 0.4628, 0.1492], ["B", "8i", 0.2019, 0.4677, 0.8491], ["O", "4g", 0.25, 0.66, 0.25], ["O", "4h", 0, 0.2394, 0.6398], ["O", "4h", 0, 0.242, 0.0697], ["O", "4h", 0, 0.3043, 0.2613], ["O", "8i", 0.0949, 0.3396, 0.855], ["O", "8i", 0.0959, 0.335, 0.4257], ["O", "8i", 0.2041, 0.2215, 0.1517], ["O", "8i", 0.2331, 0.3087, 0.5644]], "relaxed_in": "r²SCAN", "starting_structure": "a measured one from the Crystallography Open Database"}, "ground_state": {"method": "r²SCAN", "program": "our DFT code", "energy_above_hull_meV_per_atom": 0, "magnetic_order": "none"}, "notes_on_the_results": {"notes": ["VASP then ran HSE06 on three of the defect's structures and on the perfect cell, with the atoms held. Those are the states that were stable in r²SCAN or might become so, and the hybrid hasn't tested any other charge. The valence-band top is the perfect cell's highest level, moved by r²SCAN's step from its k-point to the true top, and the gap of 7.2 eV is HSE06's by our DFT code.", "As the Fermi level rises through the gap, the defect's charge goes from +1 to −1. (+1/−1) lies 5.08 eV above the valence-band top and 2.09 eV below the conduction-band bottom. It takes more than one electron at once (negative U), and there the charge 0 lies 1.19 eV higher.", "Counting from the valence-band top, the study from r²SCAN's energies, in the same gap, has (+1/−1) at 5.02 eV.", "At a charge of +1, it has 1 O at 1.09 Å. At a charge of −1, it has 2 Lu at 2.03 Å, 4 O at 2.15 to 2.19 Å and 2 B at 2.46 Å.", "HSE06 often makes so wide a gap too narrow, by a few tenths of an eV or, in the widest, by over 2 eV, so levels may lie further from one edge or both than is given, and one just inside the true gap may be missed."]}, "run_times": {"this_property": ["Our DFT code, r²SCAN single point (80 atoms, 12 k-points): 9 s on 16 vCPUs (AMD EPYC).", "Our DFT code, HSE06 single point with band energies (80 atoms, 8 k-points, bands at 2 k-points): 5.3 min on 32 vCPUs (Intel Xeon).", "Our DFT code, r²SCAN single point with band energies (80 atoms, 32 k-points, bands at 4 k-points): 22 s on 16 vCPUs (AMD EPYC).", "Our DFT code, r²SCAN DFPT Γ-point phonons, permittivity and Born charges with their ground state (80 atoms, 12 k-points, further k-points of its own for the field's response): 4.2 min on 16 vCPUs (AMD EPYC).", "pydefect, finite-size charge corrections, 13 runs: 2 to 4 s each on 4 vCPUs, summing to 40 s.", "Its runs, timed or not, include those on the perfect crystal, and the semilocal search for the defect's structures."]}}